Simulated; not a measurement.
{"film": "MoSi2", "face": "tetragonal MoSi₂(110)", "precursor": "MoH2Cp2", "co_reactants": ["SiH4"], "abbreviations": {"CpH": "cyclopentadiene, C5H6", "Cp": "cyclopentadienyl, C5H5"}, "about": "A calculated cycle of thermal atomic layer deposition (ALD), in growth on one face of the film itself, so it says nothing of nucleation on another material. Its values are calculated, and use a measurement only where they say so. The precursor and the process may never have been tried, and volatility wasn't calculated. * marks an adsorbed species, (g) a gas and (s) a solid. Formulas show which atoms are joined, and no multiple bonds.", "caveat": "In rev-vdW-DF2's tests of this slab with Cl, CO and an adatom, a finer k-mesh than the energies' moved an energy of adsorption by up to 0.005 eV (0.2%), a wider cell (where the site was the same) by 0.007 eV (0.3%), and more held layers by 0.04 eV (2.1%), where the percentages are of those energies' mean size. The film is taken to be this form of the crystal, though it may grow in another, or be amorphous.", "series": ["Thermal ALD on tetragonal MoSi₂(110) with SiH4, in which the metal's precursor changes", "Thermal ALD on tetragonal MoSi₂(110) from MoH2Cp2, in which the co-reactant changes", "Thermal ALD from MoH2Cp2 and SiH4, in which the film or its face changes"], "conditions": "MoH2Cp2 at 10 Pa for 2 s, then SiH4 at 100 Pa for 10 s, each followed by 5 s in vacuum.", "method": {"slab": "The slab was cut from the crystal at rev-vdW-DF2's lattice (a = 3.215, c = 7.867 Å), and is 6.8 Å thick, with its lowest 50% of atoms held and Mo and Si outermost. In rev-vdW-DF2 its surface energy is 8% above that of the lowest face that was tried, (112), at chemical potentials midway between those of the film's equilibria with its two neighbouring solids.", "dft": "Plane-wave PAW DFT in our DFT code. Each adsorbed fragment and each step was calculated alone on a slab about 11 to 14 Å wide. Learned potentials proposed poses and paths, and rev-vdW-DF2 gave the structures and the adsorbates' harmonic vibrations. r²SCAN+rVV10, optB88-vdW and RPBE are single points on those. optB88-vdW is close kin to rev-vdW-DF2, so their agreement shows little. RPBE has no dispersion, and can leave a molecule unbound on those structures, which acts as a false barrier to its landing, so its kinetics means little for bulky precursors.", "network": "The steps were listed by rule: the loss of each ligand, the scissions of small fragments, chosen transfers of H and of ligands, and the ways to volatile products. A step outside that list may be faster. A metal complex or silane that any of our cycles doses is taken only in the pose in which it lands, even where a step makes it on the face. Some have a form that is lower by 0.2 to about 2 eV, so such a step can be far too slow. A larger ligand breaks down only by the one or two routes that a rough search with the learned potential PET-MAD found easiest, and takes H in one order. That choice matters: for one Ru precursor, adding other cycles' carbon fragments cut the growth 7 to 600 times, and the precursor's own deposition thousands of times.", "rates": "Harmonic transition-state theory, on the adsorbates' own modes less a saddle's lowest, with those under 50 cm⁻¹ raised to that, and ideal gases with their full entropy. There's no tunnelling, and equivalent paths count once. Diffusion and a molecule's landing in its adsorbed state are assumed to have no barrier. An atom joins or leaves a solid, with no barrier, as a bare adatom. On a flat face a lone one usually lies well above the solid, so the last ligand may leave more easily at a real step or island. A metal atom can also do so with one of the face's O, as at a kink, and in a further run with one halogen. Either can give etching, which may or may not be real. Where DFT's layers of a compound film's own elements, or of Al or Zn, gather into islands, atoms also pass straight between those and the solids, which can speed etching as well as growth, though a step's values are a lone adatom's. Other atoms first have to leave theirs.", "simulation": "Our own mean-field rate equations, with 15 sites a nm² and nothing fitted to measurements, ran from the clean face for up to 100 cycles. Residues can go on building up for thousands, so even a growth that isn't marked as still changing may later fall, or stop. By-products never return, one with a metal, Si or B but no C or H leaves no faster than its vapour pressure in that functional allows (where it isn't also a reactant, and the calculated solids and 100 Pa of O2 can make it up; RPBE's is often many powers of ten above the others', and can give false etching), and the face keeps its structure. In a cycle, residues stay on top and block the face, and a solid that their chemical potentials favour is only noted. The precursor was also run by itself, on the steps that all its cycles on this face share, and once more with its metal's carbides, nitrides, oxides and phosphides free to grow and one atomic layer of the film within reach. Any carbon of its own can also become graphite, with no barrier, in a third such run, and in no other. In those three its own O, and its N except on a nitride, are crowded as its other fragments are. No other solid has a surface of its own, so the model can miss the growth of an oxide that ends a real window. The cycles ended sooner only where they repeated exactly, or were very slow to integrate. Any others are marked as still changing if their deposit varied by over 5% plus 0.005 atoms a nm² in the last 30, unless they swing. A swing's mean can depend on the time steps. The metal and each calculated compound of the film's two elements can grow, with no barrier to nucleation or to mixing, though a bare metal atom reaches a compound only through its pure solid, and one atomic layer of the earlier film can react in each cycle, or in the whole of a reactant's run by itself. Many windows rest on that depth. Si or B that nothing takes up stays adsorbed, so its dose limits itself by assumption. Bare foreign adatoms that are under 1e-20 a site name no solid, unless the face also holds islands of them, or bare carbon chains.", "crowding": "A fragment's binding weakens as in DFT's layers of it, or of one with the same two or more atoms other than H, and steeply beyond the densest, which a small cell can make too sharp for a large ligand. Any other, and NH3, is raised by the layer's spreading pressure times its van der Waals footprint, and if it's volatile by at most its binding. Any attraction in DFT's layers is left out, unless single atoms gather into islands. A gas with a calculated vapour pressure counts as volatile above 1e-4 Pa, a sharp switch that can itself start or stop the growth. Only this cycle's own layers lend their curves, so another cycle on this face may crowd the same fragment differently. A molecule that may lie on top of the layer takes almost no room, so one that evaporates slowly can pile up past a layer. A metal complex's saddle is raised as its reactants are, and any other by the mean of its two sides. There are no hydrogen bonds between unlike species, so NH3 and H2O are hindered too much. In 5678 of our rev-vdW-DF2 calculations of a fragment or a saddle in a layer of another, made after this rule was chosen, the mean rise was 0.52 eV, and 0.80 eV by this rule, whose mean error was 0.50 eV (77% of the rises' mean size). 40% of those layers were of O, CO, Cl or F, and 75% on pure metals. A full layer can jam, since a step's products need their whole size in it, which can give a false lack of growth. Growth can be very sensitive to those sizes: making one residue 7% smaller cut one cycle's a hundredfold, and giving fragments that differ only in H their own sizes, in place of one, moved some onsets by over 200 K, in several functionals alike. The model also assumes that H crowds only H, that bare metal atoms crowd only each other, that a co-reactant's own O, N, halogen, Si, B, Al or Zn species crowd only each other (but for O beside a halide or oxide precursor), and that all the rest crowd each other. In DFT's layers those groups do crowd each other. The assumption stands in for a real layer's defects and for reactions on top of it, so the groups' amounts can add up to more than a real face holds. One further run has a single group. Where a layer was calculated in two cells, and its lone fragment binds more strongly in the wider one than in the narrower, that gain is left out, as is any smaller repulsion."}, "checks_against_measurements": ["This model missed our pass mark against published processes (70% of each outcome right, and temperatures within 50 K, better than guessing their median and 75% in order). So did an earlier version, whose cases guided its changes. It ran at its own doses, on flat faces, and is fitted to no case, but wasn't built blind to any. Growth counted, self-limited or not, at any temperature that the paper tried, unless one foreign solid stayed favoured. The figures are rev-vdW-DF2's. Its new cases are too few for a pass. Of 6 processes that grew the metal, it grew it in 3, but all of those are just old cases with one more dose. In 6 that grew an oxide or a nitride, it grew no metal, but nothing else either. For 7 precursors, its temperatures of decomposition were a mean 219 K from the published ones (42% of the absolute temperature; +162 K with its sign), or 120 K (23%; +40 K) if their carbon can become graphite, against 85 K for guessing their median. Many of the published ones are only upper bounds, and one is disputed. On the old cases, which are no test of the changes, it grew the metal in 19 of the 24 that did (RPBE in 4, and rev-vdW-DF2 in 2 if every adsorbate crowds every other), and wrongly in 3 of the 11 that didn't. It was off by 78 K (16%; +58 K) in 18 lowest reported temperatures of growth, against 47 K for guessing, and by 267 K (50%; +255 K) in 8 of decomposition, or 126 K (24%; +37 K) with graphite, against 86 K. Temperatures outside 50 to 650 °C count as those ends, and without graphite 9 of the 15 precursors didn't decompose below 650 °C. Most of the processes that grew the metal burn the ligands of Ru, Rh or Ir, and none confirms the model's growth from a chloride, or of a silicide or an aluminide.", "The model also missed our pass mark on published processes for Co, Cu, Ni, Pt, W and four nitrides, with no silicide or aluminide among them. They were listed beforehand, but the model was then changed after runs on closely related cycles, and a few weren't calculated. In rev-vdW-DF2 it grew the metal in 13 of 15 that did (7 if every adsorbate crowds every other, and 4 in RPBE), though two of those were only a Cu precursor's own decomposition. The count stayed at 13 until more of nitrogen's steps were added, which made it 14, but that came after these results had been seen, so the gain is no test. It grew the metal in just 2 of 12 more that had been set aside as poorer tests. It grew a conducting nitride in 2 of 10 that did, and only from 450 °C. Of 28 that gave an oxide, another nitride or nothing, it wrongly grew the conductor in 11 (4 with that crowding), and nothing in 14. With O₂ or O₃ as the only co-reactant, all 12 processes of Co, Cu, Ni and W really gave oxides, but it gave the metal in 7. It was off by a mean 122 K (23% of the absolute temperature; +89 K with its sign) in 11 lowest reported temperatures of growth, most of all on the nitrides, against 79 K for guessing their median. In 11 temperatures of decomposition, many only bounds and none on Cu or Ni, it was off by 264 K (51%; +264 K), or 135 K (26%; +84 K) with graphite, against 66 K. Those figures count as 650 °C the 2 that didn't grow below that, and the 7 that didn't decompose (1 with graphite).", "Against the tabulated enthalpies of 26 whole reactions of 12 precursors (halides, carbonyls and RuO₄), for each molecule of precursor, the mean absolute error was 1.57 eV (47% of the mean size) in rev-vdW-DF2, 1.59 (47%) in r²SCAN+rVV10, 1.94 (57%) in optB88-vdW and 1.76 (52%) in RPBE. Every one was too far uphill in every method, so the methods' spread doesn't show this error. VASP repeated three of them in all but RPBE, and was a further 0.05 to 0.36 eV uphill (2% to 13% of the error). In rev-vdW-DF2, 93 differences between them of over 0.3 eV (5.1 on average) were 15% off, and 95% had the right sign. So rev-vdW-DF2 missed our pass mark (0.5 eV and 15%). For 3 that burn two precursors' ligands, the mean absolute error was 5.53 eV (8.9% of the mean size) in rev-vdW-DF2, 4.46 (7.1%) in r²SCAN+rVV10, 5.67 (9.1%) in optB88-vdW and 4.88 (7.8%) in RPBE. So rev-vdW-DF2 missed our pass mark (the same).", "Against 15 barriers of small molecules on Ru, Rh, Ir and NiAl, derived from measurements (three are those of functionals that match molecular beams, one of them RPBE), the mean absolute error was 0.41 eV (46% of the mean size) in rev-vdW-DF2, 0.50 (55%) in r²SCAN+rVV10, 0.35 (39%) in optB88-vdW and 0.16 (18%) in RPBE. On average rev-vdW-DF2 put the 7 from the gas 0.56 eV (77%) too low, the 5 splittings on the surface 0.29 eV (31%) too low and the 3 recombinations 0.28 eV (22%) too high. In rev-vdW-DF2, 29 differences between them of over 0.2 eV (0.87 on average) were 58% off, and 86% had the right sign. So rev-vdW-DF2 missed our pass mark (0.2 eV and 25%, with differences under 50% off and 85% right in sign). RPBE met it. Trends between faces are barely tested. No measured case had a halogen, a precursor or a large ligand, or was on Mo or a silicide.", "Against 9 binding energies of H, O and small molecules on Ru, Rh and Ir, derived from measurements, the mean absolute error was 0.33 eV (29% of the mean size) in rev-vdW-DF2, 0.49 (43%) in r²SCAN+rVV10, 0.33 (29%) in optB88-vdW and 0.29 (25%) in RPBE. In rev-vdW-DF2, all of them were too strong. RPBE's error is mostly that of NH₃ and two alkanes, which it binds too weakly or not at all. In rev-vdW-DF2, 7 differences between them of over 0.2 eV (0.61 on average) were 25% off, and 100% had the right sign. So rev-vdW-DF2 missed our pass mark (0.2 eV and 25%, with differences under 50% off and 85% right in sign). Trends between faces are barely tested. No measured case had a halogen, a precursor or a large ligand, or was on Mo or a compound."], "this_network": {"fragments": 63, "steps": {"with a saddle": 85, "with an estimated top": 3}, "layers": 12}, "how_steps_are_given": "Each functional's list is the reaction energy and the barrier (electronic, in eV), and log10 of the rate constant per second at 200, 300 and 400 °C. All are for the bare face, and count from reactants that lie apart, so crowding changes them. A rate is the constant times each reactant's coverage, and a landing's is for one site at its dose's pressure. The bonds and the prefactor are rev-vdW-DF2's, and the prefactor goes with the electronic barrier at 300 °C. The lists of fastest steps rank only scissions, chosen transfers and desorption, and not additions or most other reverse steps, which may be faster.", "cycle": {"simulation": "rev-vdW-DF2's at 400 °C", "outcome": "no growth of MoSi2, with solid C favoured", "route": "A closed route for one unit of film, which doesn't run at any useful rate. It's pieced together from the commonest steps in any of that simulation's cycles, with a preference for taking up a co-reactant and for ordinary by-products.", "net": {"reaction": "MoH2Cp2(g) + 2 SiH4(g) → MoSi2(s) + 2 CpH(g) + 4 H2(g)", "electronic energy, and free energy at 200, 300 and 400 °C with each gas at 1 bar, in eV": {"rev-vdW-DF2": [-1.6, -3.39, -3.75, -4.12], "r²SCAN+rVV10": [-1.49, -3.28, -3.64, -4.01], "optB88-vdW": [-1.21, -2.99, -3.36, -3.72], "RPBE": [-1.52, -3.3, -3.67, -4.03]}, "agreement": "The functionals agree on the sign at 300 °C, where they differ by up to 0.39 eV, or 11% of its mean size.", "by_other_methods": {"about": "Enthalpy at 298 K, partly from measurement. The gases and the solid's free atoms are in each method, in Gaussians, with rev-vdW-DF2's vibrations. The atoms condense by their elements' measured enthalpies of sublimation (CRC Handbook, 2000), and a compound forms from its elements in rev-vdW-DF2. It has no spin–orbit coupling, whose lowering of a heavy atom would put deposition further downhill. No rate or simulation uses it. Against the tabulated enthalpies of 12 reductions of gaseous halides and oxides by H₂, the mean absolute error was 0.46 eV (20% of the mean size) in ωB97M-V, 0.55 (23%) in ωB97M(2) and 0.35 (15%) in CCSD(T). So ωB97M-V missed our pass mark (0.5 eV and 15%). On the 26 reactions by which the slabs' methods were checked, the mean absolute error was 0.72 eV (21% of the mean size) in ωB97M-V, 0.85 (25%) in ωB97M(2) and 0.32 (9.4%) in CCSD(T). On the 3 that burn ligands, the mean absolute error was 1.68 eV (2.7% of the mean size) in ωB97M-V, 1.68 (2.7%) in ωB97M(2) and 0.32 (2.1%) in CCSD(T) (on the 1 that gave a value). No scored case had Rh or Ir.", "enthalpy_at_25_°C_eV": {"CCSD(T)": -2.05, "ωB97M-V": -2.1, "ωB97M(2)": -1.51}}}, "doses": [{"dose": "MoH2Cp2", "sum": "MoH2Cp2(g) + 4 Si* → MoSi2(s) + 2 cyclo[CH(Si)CHCHCHCH]* + H2(g)", "steps": [{"step": "MoH2Cp2(g) → MoH2Cp2*", "rev-vdW-DF2": [-2.82, 0.0, 3.7, 3.7, 3.7], "r²SCAN+rVV10": [-2.84, 0.0, 3.7, 3.7, 3.7], "optB88-vdW": [-2.83, 0.0, 3.7, 3.7, 3.7], "RPBE": [-0.8, 0.0, 3.7, 3.7, 3.7]}, {"step": "MoH2Cp2* → MoH2(Cp)* + (Cp)*", "rev-vdW-DF2": [-0.28, 0.35, 9.3, 10.0, 10.4], "r²SCAN+rVV10": [-0.41, 0.33, 9.6, 10.2, 10.6], "optB88-vdW": [-0.13, 0.31, 9.7, 10.3, 10.7], "RPBE": [-0.17, 0.21, 10.8, 11.2, 11.4], "bonds_at_the_saddle": "Mo–C 2.99 Å", "log10_prefactor": 13.0}, {"step": "MoH2(Cp)* → MoH(Cp)* + H*", "rev-vdW-DF2": [-0.13, 0.37, 9.6, 10.2, 10.7], "r²SCAN+rVV10": [-0.1, 0.36, 9.6, 10.3, 10.7], "optB88-vdW": [-0.17, 0.38, 9.4, 10.1, 10.6], "RPBE": [-0.13, 0.36, 9.7, 10.3, 10.7], "bonds_at_the_saddle": "Mo–H 2.97 Å", "log10_prefactor": 13.4}, {"step": "MoH(Cp)* → Mo(Cp)* + H*", "rev-vdW-DF2": [0.81, 0.81, 5.9, 7.5, 8.6], "r²SCAN+rVV10": [0.91, 0.91, 4.9, 6.6, 7.9], "optB88-vdW": [0.74, 0.74, 6.6, 8.0, 8.9], "RPBE": [0.62, 0.62, 7.6, 8.8, 9.6], "bonds_at_the_saddle": "Mo–H 2.71 Å", "log10_prefactor": 14.6}, {"step": "Mo(Cp)* → Mo(cyclo[CCHCHCHCH])* + H*", "rev-vdW-DF2": [0.33, 0.77, 5.2, 6.4, 7.2], "r²SCAN+rVV10": [0.4, 0.84, 4.5, 5.8, 6.7], "optB88-vdW": [0.39, 0.9, 3.8, 5.2, 6.2], "RPBE": [0.61, 1.07, 2.1, 3.8, 5.0], "bonds_at_the_saddle": "C–H 1.69 Å", "log10_prefactor": 13.2}, {"step": "Mo(cyclo[CCHCHCHCH])* → Mo* + cyclo[CCHCHCHCH]*", "note": "Its top is the highest of several saddles.", "rev-vdW-DF2": [1.36, 1.9, -7.9, -4.4, -1.9], "r²SCAN+rVV10": [1.53, 2.16, -10.7, -6.7, -3.9], "optB88-vdW": [1.37, 1.92, -8.1, -4.5, -2.0], "RPBE": [1.66, 2.28, -11.9, -7.7, -4.7], "bonds_at_the_saddle": "Mo–C 2.91 Å", "log10_prefactor": 12.3}, {"step": "2 H* → H2*", "rev-vdW-DF2": [-0.14, 0.15, 11.0, 11.3, 11.5], "r²SCAN+rVV10": [-0.21, 0.1, 11.5, 11.7, 11.8], "optB88-vdW": [-0.1, 0.22, 10.3, 10.7, 11.0], "RPBE": [-0.2, 0.11, 11.4, 11.6, 11.8], "bonds_at_the_saddle": "H–H 1.38 Å", "log10_prefactor": 12.6}, {"step": "H2* → H2(g)", "rev-vdW-DF2": [0.61, 0.61, 8.6, 9.6, 10.3], "r²SCAN+rVV10": [0.69, 0.69, 7.7, 8.9, 9.7], "optB88-vdW": [0.55, 0.55, 9.3, 10.1, 10.7], "RPBE": [0.38, 0.38, 11.1, 11.6, 12.0], "log10_prefactor": 15.0}, {"step": "Mo* → Mo(s)", "reaction_energy_eV": {"rev-vdW-DF2": -1.89, "r²SCAN+rVV10": -2.04, "optB88-vdW": -1.8, "RPBE": -1.8}}, {"step": "1/2 Mo(s) + Si* → 1/2 MoSi2(s)", "times": "2", "reaction_energy_eV": {"rev-vdW-DF2": -0.36, "r²SCAN+rVV10": -0.43, "optB88-vdW": -0.25, "RPBE": -0.44}}, {"step": "Mo(Cp)* + cyclo[CCHCHCHCH]* → Mo(cyclo[CCHCHCHCH])(Cp)*", "rev-vdW-DF2": [-0.27, 0.55, 7.7, 8.6, 9.2], "r²SCAN+rVV10": [-0.25, 0.55, 7.7, 8.6, 9.2], "optB88-vdW": [-0.21, 0.6, 7.2, 8.2, 8.9], "RPBE": [-0.11, 0.74, 5.7, 6.9, 7.8], "bonds_at_the_saddle": "Mo–C 2.90 Å", "log10_prefactor": 13.4}, {"step": "Mo(cyclo[CCHCHCHCH])(Cp)* + H* → MoCp2*", "rev-vdW-DF2": [0.26, 0.64, 6.2, 7.3, 8.1], "r²SCAN+rVV10": [0.21, 0.6, 6.6, 7.6, 8.4], "optB88-vdW": [0.2, 0.6, 6.6, 7.7, 8.4], "RPBE": [0.03, 0.47, 7.9, 8.8, 9.3], "bonds_at_the_saddle": "C–H 1.61 Å", "log10_prefactor": 12.9}, {"step": "MoCp2* → Mo(Cp)* + (Cp)*", "rev-vdW-DF2": [0.05, 0.67, 6.2, 7.5, 8.4], "r²SCAN+rVV10": [0.05, 0.72, 5.7, 7.1, 8.1], "optB88-vdW": [0.05, 0.62, 6.8, 8.0, 8.8], "RPBE": [0.07, 0.77, 5.1, 6.6, 7.6], "bonds_at_the_saddle": "Mo–C 3.08 Å", "log10_prefactor": 13.4}, {"step": "(Cp)* + Si* → cyclo[CH(Si)CHCHCHCH]*", "times": "2", "rev-vdW-DF2": [0.37, 0.7, 6.9, 8.2, 9.2], "r²SCAN+rVV10": [0.37, 0.83, 5.5, 7.1, 8.2], "optB88-vdW": [0.29, 0.61, 7.9, 9.1, 9.9], "RPBE": [0.03, 0.46, 9.5, 10.4, 11.0], "bonds_at_the_saddle": "Si–C 2.51 Å", "log10_prefactor": 14.4}]}, {"dose": "SiH4", "sum": "2 cyclo[CH(Si)CHCHCHCH]* + 2 SiH4(g) → 2 CpH(g) + 3 H2(g) + 4 Si*", "steps": [{"step": "cyclo[CH(Si)CHCHCHCH]* → (Cp)* + Si*", "times": "2", "rev-vdW-DF2": [-0.37, 0.33, 9.8, 10.4, 10.8], "r²SCAN+rVV10": [-0.37, 0.47, 8.4, 9.2, 9.8], "optB88-vdW": [-0.29, 0.32, 10.0, 10.6, 11.0], "RPBE": [-0.03, 0.42, 8.8, 9.6, 10.1], "bonds_at_the_saddle": "Si–C 2.51 Å", "log10_prefactor": 13.3}, {"step": "SiH4(g) → SiH4*", "times": "2", "rev-vdW-DF2": [-1.29, 0.0, 5.2, 5.1, 5.1], "r²SCAN+rVV10": [-1.41, 0.0, 5.2, 5.1, 5.1], "optB88-vdW": [-1.13, 0.0, 5.2, 5.1, 5.1], "RPBE": [-0.62, 0.0, 5.2, 5.1, 5.1]}, {"step": "SiH4* → SiH3* + H*", "times": "2", "rev-vdW-DF2": [0.03, 0.03, 12.8, 12.9, 12.9], "r²SCAN+rVV10": [0.13, 0.13, 11.9, 12.3, 12.5], "optB88-vdW": [-0.03, 0.02, 12.8, 12.9, 12.9], "RPBE": [0.02, 0.03, 12.7, 12.8, 12.8], "bonds_at_the_saddle": "Si–H 2.40 Å", "log10_prefactor": 13.1}, {"step": "SiH3* → SiH2* + H*", "times": "2", "rev-vdW-DF2": [-0.27, 0.22, 11.5, 11.8, 12.1], "r²SCAN+rVV10": [-0.34, 0.22, 11.4, 11.8, 12.0], "optB88-vdW": [-0.21, 0.26, 11.0, 11.4, 11.7], "RPBE": [-0.18, 0.23, 11.3, 11.7, 12.0], "bonds_at_the_saddle": "Si–H 2.51 Å", "log10_prefactor": 13.7}, {"step": "SiH2* → SiH* + H*", "times": "2", "note": "Its top isn't a converged saddle, but is held where a learned potential's was.", "rev-vdW-DF2": [0.09, 0.1, 12.3, 12.4, 12.5], "r²SCAN+rVV10": [0.13, 0.13, 12.1, 12.3, 12.4], "optB88-vdW": [0.07, 0.11, 12.2, 12.3, 12.5], "RPBE": [0.11, 0.11, 12.2, 12.4, 12.5], "log10_prefactor": 13.3}, {"step": "SiH* → Si* + H*", "times": "2", "rev-vdW-DF2": [-0.04, 0.19, 11.4, 11.7, 11.9], "r²SCAN+rVV10": [0.05, 0.3, 10.2, 10.7, 11.0], "optB88-vdW": [-0.04, 0.2, 11.3, 11.6, 11.8], "RPBE": [0.06, 0.26, 10.6, 11.1, 11.3], "bonds_at_the_saddle": "Si–H 2.08 Å", "log10_prefactor": 13.3}, {"step": "(Cp)* + H* → CpH*", "times": "2", "rev-vdW-DF2": [-0.39, 0.72, 5.4, 6.8, 7.7], "r²SCAN+rVV10": [-0.48, 0.77, 4.9, 6.3, 7.4], "optB88-vdW": [-0.4, 0.69, 5.7, 7.0, 8.0], "RPBE": [-0.49, 0.52, 7.5, 8.5, 9.2], "bonds_at_the_saddle": "C–H 1.63 Å", "log10_prefactor": 13.1}, {"step": "CpH* → CpH(g)", "times": "2", "rev-vdW-DF2": [1.79, 1.79, 0.1, 3.3, 5.5], "r²SCAN+rVV10": [1.93, 1.93, -1.4, 2.1, 4.5], "optB88-vdW": [1.69, 1.69, 1.1, 4.1, 6.2], "RPBE": [0.44, 0.44, 13.0, 13.1, 13.1], "log10_prefactor": 19.0}, {"step": "2 H* → H2*", "times": "3", "values": "as above"}, {"step": "H2* → H2(g)", "times": "3", "values": "as above"}]}]}, "competing_reactions": {"fastest_steps_of_each_reactant_and_ligand": {"MoH2Cp2*": [{"step": "MoH2Cp2* → MoHCp2* + H*", "rev-vdW-DF2": [0.33, 0.34, 9.7, 10.3, 10.7], "r²SCAN+rVV10": [0.35, 0.37, 9.3, 10.0, 10.5], "optB88-vdW": [0.32, 0.34, 9.7, 10.3, 10.7], "RPBE": [0.31, 0.33, 9.7, 10.3, 10.7], "bonds_at_the_saddle": "Mo–H 2.90 Å", "log10_prefactor": 13.3}, {"step": "MoH2Cp2* → MoH2(cyclo[CCHCHCHCH])(Cp)* + H*", "rev-vdW-DF2": [-0.8, 0.43, 9.7, 10.2, 10.6], "r²SCAN+rVV10": [-0.79, 0.52, 8.7, 9.4, 9.9], "optB88-vdW": [-0.66, 0.53, 8.5, 9.3, 9.8], "RPBE": [-0.66, 0.61, 7.7, 8.6, 9.2], "bonds_at_the_saddle": "C–H 1.53 Å", "log10_prefactor": 14.0}, {"step": "MoH2Cp2* → MoH2(Cp)* + (Cp)*", "values": "as above"}, {"step": "MoH2Cp2* → MoH2Cp2(g)", "rev-vdW-DF2": [2.82, 2.82, -12.8, -7.5, -3.9], "r²SCAN+rVV10": [2.84, 2.84, -13.0, -7.7, -4.0], "optB88-vdW": [2.83, 2.83, -12.9, -7.6, -4.0], "RPBE": [0.8, 0.8, 8.8, 10.3, 11.3], "log10_prefactor": 17.3}], "SiH4*": [{"step": "SiH4* → SiH3* + H*", "values": "as above"}, {"step": "SiH4* → SiH4(g)", "rev-vdW-DF2": [1.29, 1.29, 1.9, 4.3, 5.9], "r²SCAN+rVV10": [1.41, 1.41, 0.6, 3.2, 5.0], "optB88-vdW": [1.13, 1.13, 3.5, 5.6, 7.1], "RPBE": [0.62, 0.62, 9.0, 10.2, 10.9], "log10_prefactor": 15.6}], "(Cp)*": [{"step": "(Cp)* → cyclo[CCHCHCHCH]* + H*", "rev-vdW-DF2": [-0.03, 0.89, 6.3, 7.7, 8.7], "r²SCAN+rVV10": [-0.01, 0.97, 5.5, 7.0, 8.1], "optB88-vdW": [-0.03, 0.95, 5.7, 7.2, 8.3], "RPBE": [0.02, 0.93, 5.9, 7.4, 8.4], "bonds_at_the_saddle": "C–H 1.75 Å", "log10_prefactor": 15.6}]}, "the_precursor_alone": {"about": "One dose and purge of the precursor on the clean face at 400 °C, in rev-vdW-DF2's simulation.", "gases_given_off_less_taken_up_per_nm2": {"H2(g)": 5.6, "MoH2Cp2(g)": -2.3}, "left_on_each_nm2": {"Mo(cyclo[CCHCHCHCH])*": 2.1, "cyclo[CCCHCHCH]*": 1.9, "Si*": 0.91, "cyclo[CH(Si)CHCHCHCH]*": 0.29, "CCHCHC*": 0.22, "C2*": 0.074}, "one_of_its_routes": "MoH2Cp2(g) → Mo(cyclo[CCHCHCHCH])* + cyclo[CCCHCHCH]* + 5/2 H2(g)", "steps": [{"step": "MoH2Cp2(g) → MoH2Cp2*", "values": "as above"}, {"step": "MoH2Cp2* → MoH2(cyclo[CCHCHCHCH])(Cp)* + H*", "values": "as above"}, {"step": "MoH2(cyclo[CCHCHCHCH])(Cp)* → MoH2(Cp)* + cyclo[CCHCHCHCH]*", "rev-vdW-DF2": [0.48, 1.71, -4.2, -1.1, 1.1], "r²SCAN+rVV10": [0.37, 1.75, -4.6, -1.4, 0.8], "optB88-vdW": [0.51, 1.59, -3.0, -0.1, 2.0], "RPBE": [0.51, 1.54, -2.4, 0.4, 2.4], "bonds_at_the_saddle": "Mo–C 3.23 Å", "log10_prefactor": 13.9}, {"step": "MoH2(Cp)* → MoH(Cp)* + H*", "values": "as above"}, {"step": "MoH(Cp)* → Mo(Cp)* + H*", "values": "as above"}, {"step": "Mo(Cp)* → Mo(cyclo[CCHCHCHCH])* + H*", "values": "as above"}, {"step": "cyclo[CCHCHCHCH]* → cyclo[CCCHCHCH]* + H*", "rev-vdW-DF2": [-0.57, 0.56, 9.8, 10.5, 11.1], "r²SCAN+rVV10": [-0.64, 0.55, 9.9, 10.6, 11.2], "optB88-vdW": [-0.56, 0.55, 9.9, 10.7, 11.2], "RPBE": [-0.45, 0.48, 10.6, 11.2, 11.7], "bonds_at_the_saddle": "C–H 1.66 Å", "log10_prefactor": 15.5}, {"step": "2 H* → H2*", "times": "5/2", "values": "as above"}, {"step": "H2* → H2(g)", "times": "5/2", "values": "as above"}]}, "by_thermodynamics": {"about": "Each reactant's most favourable overall reaction by itself or with the film, whatever its rate, among the calculated solids and this network's gases, by rev-vdW-DF2's free energy at 300 °C.", "MoH2Cp2": {"reaction": "2 MoSi2(s) + MoH2Cp2(g) → 3 MoC(s) + 4 SiC(s) + 3 CH4(g)", "electronic energy, and free energy at 200, 300 and 400 °C with each gas at 1 bar, in eV": {"rev-vdW-DF2": [-5.44, -6.57, -6.76, -6.95], "r²SCAN+rVV10": [-5.77, -6.89, -7.08, -7.28], "optB88-vdW": [-6.06, -7.18, -7.37, -7.57], "RPBE": [-3.39, -4.51, -4.71, -4.9]}, "agreement": "The functionals agree on the sign at 300 °C, where they differ by up to 2.66 eV, or 41% of its mean size."}, "SiH4": {"reaction": "SiH4(g) → Si(s) + 2 H2(g)", "electronic energy, and free energy at 200, 300 and 400 °C with each gas at 1 bar, in eV": {"rev-vdW-DF2": [-0.24, -0.74, -0.84, -0.94], "r²SCAN+rVV10": [-0.18, -0.69, -0.78, -0.88], "optB88-vdW": [-0.2, -0.7, -0.8, -0.9], "RPBE": [0.0, -0.51, -0.6, -0.7]}, "agreement": "The functionals agree on the sign at 300 °C, where they differ by up to 0.24 eV, or 32% of its mean size."}}, "decomposition_in_the_gas": {"method": "Single points in Gaussian bases in our DFT code, on PBE0-D3(BJ) structures, for the single steps that a search with the learned potential OrbMol-v2 found likeliest. Saddles have transition-state theory's rates, and bonds that break without one a ceiling, from rejoining at every collision. The rates are for 10 Pa of the vapour in 100 Pa of N2, and are forward ones alone, so less is lost where the products rejoin. Surfaces, chains and routes of several steps aren't counted, and can be far faster. Against 5 measured rates of silanes' and aluminium alkyls' eliminations at high pressure, the rates were off by a mean factor of 18.1 in ωB97M-V, 19.8 in PBE0-D3(BJ) and 86.0 in r²SCAN-D4. As free-energy barriers, in ωB97M-V, 8 differences between them of over 0.2 eV (0.68 on average) were 29% off, and 100% had the right sign. So ωB97M-V missed our pass mark (tenfold, with differences under 50% off and 85% right in sign). No transition metal's rate was checked, nor the slowing at low pressure. These rates aren't in the simulation.", "MoH2Cp2": {"fastest_at_400_°C": "MoH2Cp2 → MoCp2 + H2", "doubts": ["Some of these results are doubtful; see the notes after them."], "log10 of a ceiling on the calculated channels' forward rate per second at 200, 300 and 400 °C": {"ωB97M-V": [-1.3, 1.6, 3.7], "PBE0-D3(BJ)": [-1.9, 1.2, 3.3], "r²SCAN-D4": [-2.4, 0.8, 3.0], "ωB97M(2)": [-4.0, -0.6, 1.8]}, "notes_on_the_results": {"doubts": ["The fastest channel, MoH2Cp2 → MoCp2 + H2, needs a change of spin, so its real rate may be lower by many powers of ten.", "CCSD(T)'s barrier of MoH2Cp2 → MoCp2 + H2 isn't given, as its restricted orbitals can't hold opposed spins."]}}, "SiH4": {"fastest_at_400_°C": "SiH4 → SiH2 + H2", "doubts": ["This molecule is one of the check's. At 837 °C and high pressure, ωB97M-V's rate for single molecules is 7.4 times too slow."], "log10 of the calculated channels' forward rate per second at 200, 300 and 400 °C": {"ωB97M-V": [-13.9, -9.4, -6.3], "PBE0-D3(BJ)": [-14.8, -10.2, -6.9], "r²SCAN-D4": [-15.2, -10.5, -7.2], "ωB97M(2)": [-14.9, -10.2, -7.0], "CCSD(T)": [-14.4, -9.8, -6.7]}}}}, "simulated_growth": {"about": "Simulated every 25 °C. Growth is the metal's atoms a nm² in the last cycle, and counts from 0.15. It's unlimited, as in chemical vapour deposition, if it's over 30 or if a dose of the precursor by itself still deposits over a quarter as much after 200 to 1,900 s of it, on the shared steps, which lack any traps or routes that this cycle's add. That deposit may then still be changing, by tenfold or more. What one reactant deposits otherwise is named at about that share, and etching is a net loss of the metal. Such rates assume an endless supply of gas. Self-limited growth needn't be saturated, since the cycle may clear the residues that stop a reactant by itself. A window is where growth is self-limited, the metal's share of the deposit is within 9 at.% of the film's, the precursor doesn't go on depositing with its residues, and no foreign solid is named. One is named only if it's favoured at the end of every dose (in unlimited growth, of the precursor's), among the elements and the incomplete set of compounds, nearly all binary, that were calculated. The face also has to hold over one atom a nm² of each of its foreign elements, even if only in whole ligands, so a solid may be favoured within a window too. Of several, the one that gains most for each of its atoms is named, though another may be more stable. All four functionals put every checked deposition from a halide, a carbonyl or RuO4 too far uphill, by about half of its enthalpy's mean size, so a lack of growth, or etching, may be false even where they agree.", "doubt": "As the precursor lands, a ligand already lets go of much of its hold on the metal, so its binding includes that, and its first barriers aren't those of the whole molecule. Whether a search finds such a form is partly chance, and can make similar precursors' binding differ by over 2 eV. The precursor's carbon has no sink in the model's main runs, so any that stays shuts the face, and limits the growth by assumption. A lack of deposition by the precursor alone, or a window's upper end, is therefore no sign that it's stable. In the other limit, if its carbon can also become graphite with no barrier, which may be too easy, the precursor alone first goes on depositing at 575 °C in rev-vdW-DF2. Only bare C atoms and chains become graphite, so any other fragments can jam the face, and delay that by over 100 K.", "rev-vdW-DF2": {"outcomes": {"50 °C": "no growth of MoSi2", "75 to 175 °C": "no growth of MoSi2, with solid SiC favoured", "200 to 600 °C": "no growth of MoSi2, with solid C favoured", "625 to 650 °C": "no growth of MoSi2, with solid SiC favoured"}, "°C": [100, 150, 200, 250, 300, 350, 400], "Mo in a cycle": [0, 0, 0, 0, 0, 0.0067, 0], "Si in a cycle": [0, 0, 0, 0, 0, 0.013, 0], "Mo from the precursor alone, with no sink for its carbon": [0, 0, 0, 0, 0, 0.011, 0.015], "Mo from the precursor alone, if its residues can form solids, and its carbon graphite, with no barrier": [0, 0, 0, 0, 0, 0.012, 0.016], "still_changing_in_the_last_cycle": "350 °C", "C left in broken ligands by its first dose": [10, 12, 13, 13, 17, 23, 23], "at_400_°C_where_the_cycles_give_no_growth": {"left_on_each_nm2": {"Si*": 16, "cyclo[CCCHCHCH]*": 4.2, "CCHCHC*": 0.28, "C2*": 0.13}}}, "r²SCAN+rVV10": {"outcomes": {"50 to 75 °C": "no growth of MoSi2", "100 to 225 °C": "no growth of MoSi2, with solid SiC favoured", "250 to 625 °C": "no growth of MoSi2, with solid C favoured", "650 °C": "no growth of MoSi2, with solid SiC favoured"}, "°C": [100, 150, 200, 250, 300, 350, 400], "Mo in a cycle": [0, 0, 0, 0, 0, 0, 0.0055], "Si in a cycle": [0, 0, 0, 0, 0, 0, 0.011], "Mo from the precursor alone, with no sink for its carbon": [0, 0, 0, 0, 0, 0, 0], "Mo from the precursor alone, if its residues can form solids, and its carbon graphite, with no barrier": [0, 0, 0, 0, 0, 0, 0], "still_changing_in_the_last_cycle": "425 to 450 °C", "C left in broken ligands by its first dose": [17, 17, 18, 25, 26, 27, 25], "at_400_°C_where_the_cycles_give_no_growth": {"left_on_each_nm2": {"Si*": 16, "cyclo[CCCHCHCH]*": 3.0, "Mo(cyclo[CCHCHCHCH])*": 1.9}, "most_limiting_step": "None was confirmed. Making Mo(cyclo[CCHCHCHCH])* → Mo* + cyclo[CCHCHCHCH]* ten times faster both ways raises the growth a few cycles later from 0.0054 to 0.044, the most of 8 tried that pile up no residue, but that gain fades. Over the last 20 of 200 more cycles the mean growth is 0.00022 with that haste, and 0.0032 without. No other step was followed so long."}}, "optB88-vdW": {"outcomes": {"50 °C": "no growth of MoSi2", "75 to 175 °C": "no growth of MoSi2, with solid SiC favoured", "200 to 575 °C": "no growth of MoSi2, with solid C favoured", "600 to 650 °C": "no growth of MoSi2, with solid SiC favoured"}, "°C": [100, 150, 200, 250, 300, 350, 400], "Mo in a cycle": [0, 0, 0, 0, 0, 0.0079, 0], "Si in a cycle": [0, 0, 0, 0, 0, 0.016, 0], "Mo from the precursor alone, with no sink for its carbon": [0, 0, 0, 0, 0, 0.0093, 0.019], "Mo from the precursor alone, if its residues can form solids, and its carbon graphite, with no barrier": [0, 0, 0, 0, 0, 0.0096, 0.021], "still_changing_in_the_last_cycle": "350 to 375 °C", "C left in broken ligands by its first dose": [18, 22, 22, 22, 23, 23, 23], "at_400_°C_where_the_cycles_give_no_growth": {"left_on_each_nm2": {"Si*": 15, "cyclo[CCCHCHCH]*": 4.2, "CCHCHC*": 0.19, "C2*": 0.092}}}, "RPBE": {"outcomes": {"50 to 650 °C": "no growth of MoSi2, with solid C favoured"}, "°C": [100, 150, 200, 250, 300, 350, 400], "Mo in a cycle": [0, 0, 0, 0, 0, 0, 0], "Si in a cycle": [0, 0, 0, 0, 0, 0, 0], "Mo from the precursor alone, with no sink for its carbon": [0, 0, 0, 0, 0, 0, 0], "Mo from the precursor alone, if its residues can form solids, and its carbon graphite, with no barrier": [0, 0, 0, 0, 0, 0, 0], "still_changing_in_the_last_cycle": "475 to 500 °C", "C left in broken ligands by its first dose": [11, 12, 12, 12, 12, 11, 10], "at_400_°C_where_the_cycles_give_no_growth": {"left_on_each_nm2": {"Si*": 14, "CCHCHC*": 1.4, "Mo(cyclo[CCHCHCHCH])*": 1.3, "C2*": 0.56}, "most_limiting_step": "The face is still slowly filling with C, of which the doses remove less than they bring."}}, "rev-vdW-DF2, if every adsorbate crowds every other": {"50 to 100 °C": "no growth of MoSi2", "125 to 650 °C": "no growth of MoSi2, with solid C favoured"}}, "one_simulated_cycle": {"about": "Cycle 100 of rev-vdW-DF2's simulation at 400 °C, on each nm². Only the largest amounts are given.", "doses": [{"dose": "MoH2Cp2", "gases_given_off_less_taken_up": {}, "left_after_its_purge": {"Si*": 16, "cyclo[CCCHCHCH]*": 4.2, "CCHCHC*": 0.28, "C2*": 0.13}, "change_in_solids": {}}, {"dose": "SiH4", "gases_given_off_less_taken_up": {}, "left_after_its_purge": {"Si*": 16, "cyclo[CCCHCHCH]*": 4.2, "CCHCHC*": 0.28, "C2*": 0.13}, "change_in_solids": {}}]}, "simulated_window_up_to_400_°C": {"rev-vdW-DF2": "none", "r²SCAN+rVV10": "none", "optB88-vdW": "none", "RPBE": "none", "agreement": "No functional has one.", "rev-vdW-DF2, if every adsorbate crowds every other": "none"}}